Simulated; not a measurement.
{"formula": "Ag3UI2F6", "space_group": "C2/m", "property": "effective masses", "method": {"name": "r²SCAN+U without spin–orbit coupling or phonons, as the bare bands' conductivity masses, averaged over each edge's carriers at 300 K", "program": "The DFT code and BoltzTraP2 26.3.1", "known_error": "We have no test on magnets or on bands as narrow as its electrons', whose masses depend strongly on the functional and the U, and whose real carriers often hop as small polarons."}, "notes": ["A carrier's mass is the harmonic mean over directions.", "The distance to the next band is the least at one k-point, among the states within 0.1 eV of the edge.", "A density-of-states mass is that of one band with both spins which would hold as many carriers.", "The moments are held in their order, which a real crystal may have lost at 300 K. Another order, even of nearly the same energy, can halve or double a heavy mass.", "Values are capped at 50 mₑ. A heavier mass is only rough, and the interpolation's noise can make it far too light.", "These masses can depend strongly on the U, and with the same U two codes differed by a quarter in one of our tests. Real carriers in such a crystal may hop as small polarons, which are left out.", "In reality an actinide's 5f bands are much changed by spin–orbit coupling and by correlation, which are left out, so the figures for any edge that is made of them are only a rough guide.", "Coordinates of k are in the reciprocal axes of the conventional cell.", "The remaining notes are on the crystal's structure and ground state.", "The ground state's moments on uranium are the spins alone, without the orbital moments that spin–orbit coupling brings. The real moments on uranium, and their order, may be quite different, or they may vanish.", "In our tests on UO₂, CeO₂ and CeF₃, the gap in r²SCAN+U was about 1 to 3 eV too narrow (against the measured gaps in Chen and Kaltsoyannis, J. Phys. Chem. C 126, 11426, 2022; Lukens et al., Chemical Science, 2023; and Itoh et al., Journal of Luminescence, 2009).", "With spin–orbit coupling a gap in r²SCAN+U is usually too narrow, so it needn't be nearer the real one than the gap without.", "r²SCAN+U can choose the wrong magnetic order, or give one to a crystal that really has none."], "caution": "Some of these results are doubtful; see the notes after them.", "structure": {"cell": {"a": 14.505, "b": 7.471, "c": 4.937, "beta": 92.26}, "sites": [["Ag", "2a", 0, 0, 0], ["Ag", "4f", 0.25, 0.25, 0.5], ["U", "2d", 0, 0.5, 0.5], ["I", "4i", 0.1859, 0, 0.1445], ["F", "4i", 0.3782, 0, 0.7094], ["F", "8j", 0.0566, 0.2988, 0.7469]], "relaxed_in": "r²SCAN+U (U = 1 eV on uranium)", "starting_structure": "a calculated one from the Alexandria database"}, "values": {"electron_mass_mₑ": "over 50", "electron_masses_by_direction_mₑ": {"at 4° from the normal to the ab plane": "over 50", "at 4° from a": "over 50", "along b": "over 50"}, "electron_density_of_states_mass_mₑ": 43, "effective_density_of_conduction_states_at_300_K_per_cm3": 7.1e+21, "conduction_bottom_at": "zone-boundary point k = (0.5, 0.5, 0)", "distance_to_the_next_conduction_band_of_its_spin_eV": 0.0, "distance_to_the_conduction_bottom_of_the_other_spin_eV": 0.06, "hole_mass_mₑ": 1.3, "hole_masses_by_direction_mₑ": {"at 4° from the normal to the ab plane": 0.8, "along b": 1.2, "at 4° from a": 3.4}, "hole_density_of_states_mass_mₑ": 2.0, "effective_density_of_valence_states_at_300_K_per_cm3": 7e+19, "valence_top_at": "zone-boundary point k = (1, 0, −0.5)", "distance_to_the_next_valence_band_of_its_spin_eV": 0.11, "distance_to_the_valence_top_of_the_other_spin_eV": 0.0}, "ground_state": {"method": "r²SCAN+U", "program": "dft", "energy_above_hull_meV_per_atom": 16, "magnetic_order": "ferromagnetic", "kind_of_order_is_decided_in_this_method": false}, "notes_on_the_results": {"notes": ["Electrons, whose edge lies at the zone-boundary point k = (0.5, 0.5, 0): 290 mₑ at 4° from the normal to the ab plane, 730 at 4° from a and 790 along b, with a harmonic mean of 500. Their density-of-states mass, that of one band with both spins which would hold as many carriers as all their valleys do, is 43.1 mₑ. At the edge's own wavevector, the next band of its spin lies 0.01 eV higher. Among the states within 0.1 eV of the edge, that vertical distance falls to zero. The other spin's edge lies about 0.06 eV higher.", "HSE06 puts the conduction bottom at Γ, so the electrons' masses may differ from these.", "HSE06 puts the valence top at Γ, so the holes' masses may differ from these.", "The remaining notes are on the crystal's structure and ground state.", "The magnetic order is undecided, since the lowest states are too close to rank with confidence."]}, "run_times": {"this_property": ["r²SCAN+U single point with band energies, 6 runs (12 atoms, 144 k-points, spin-polarised): from 35 s (bands at 1 k-point) to 2.5 min (bands at 284 k-points) on 16 vCPUs (Intel Xeon), summing to 8.0 min.", "BoltzTraP2, band interpolation and Boltzmann transport (12 atoms, 15 bands, 572 irreducible k-points): 6 s on 4 vCPUs (AMD EPYC).", "Together these used 2.1 vCPU-hours."]}}